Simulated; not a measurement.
{"formula": "BaSr2MgSe4", "space_group": "Cmcm", "property": "refractive index and optical absorption", "method": {"name": "r²SCAN+rVV10 by independent particles, moved to HSE06's gap, without excitons, local fields, phonons or spin–orbit coupling", "program": "dft", "known_error": "In our tests on 54 crystals with direct gaps over 1.2 eV, it missed the refractive index measured below the gap by 3% on average, while Abbe numbers were about a quarter too high, and absorption near the edge was often only half the measured."}, "notes": ["The onsets share the error of HSE06's gap. In our tests on 150 semiconductors to which it gave 1 to 4 eV, HSE06 missed the measured gap by 0.3 eV on average, and was up to about 1 eV too narrow in ionic ones.", "Coordinates of k are in the reciprocal axes of the conventional cell.", "The remaining notes are on the crystal's structure and ground state.", "The gap in r²SCAN+rVV10 is typically 20 to 30% too narrow, by our tests."], "caution": "Some of these results are doubtful; see the notes after them.", "values": {"refractive_index_at_long_wavelengths": 2.19, "electronic_permittivity": 4.79, "refractive_index_at_589_nm": 2.3, "refractive_index_at_589_nm_by_polarisation": {"along a": 2.3, "along b": 2.3, "along c": 2.29}, "birefringence_at_long_wavelengths": 0.021, "birefringence_at_589_nm": 0.018, "abbe_number": 15, "onset_of_direct_absorption_at_1_per_μm_eV": 3.22, "onset_above_band_gap_eV": 0.42, "onset_of_direct_absorption_at_10_per_μm_eV": 4.2, "direct_absorption_at_589_nm_per_μm": 0, "efficiency_of_an_ideal_solar_cell_0.5_μm_thick_by_direct_absorption_percent": 2.7}, "structure": {"cell": {"a": 4.376, "b": 14.689, "c": 15.146}, "sites": [["Ba", "4c", 0, 0.1161, 0.25], ["Sr", "8f", 0, 0.3689, 0.0504], ["Mg", "4c", 0, 0.8451, 0.25], ["Se", "4a", 0, 0, 0], ["Se", "4c", 0, 0.4422, 0.25], ["Se", "8f", 0, 0.267, 0.624]], "relaxed_in": "r²SCAN+rVV10", "starting_structure": "a calculated one from the Alexandria database"}, "ground_state": {"method": "r²SCAN+rVV10", "program": "dft", "energy_above_hull_meV_per_atom": 49, "magnetic_order": "none"}, "notes_on_the_results": {"notes": ["Every transition is moved up by 0.45 eV, which makes the least direct gap 3.02 eV, as in HSE06. The band gap in HSE06 is 2.80 eV, and without phonons nothing is absorbed between the two.", "The transition across r²SCAN+rVV10's least direct gap, at the zone-boundary point k = (0, 1, 0), is weak: its Kane energy 2|p|²/m is 0.55 eV, as a mean over polarisations (0.00 along a, 0.00 along b and 1.7 along c). The first transition at that point whose mean Kane energy is 1 eV or more lies 1.26 eV higher.", "Some polarisation reaches 1 per μm at 3.04 eV, and at 3.40 eV all of them do, a spread of 0.36 eV. By axis, it is first reached at 3.39 eV along a, 3.40 eV along b and 3.04 eV along c.", "Up to 10 eV, the mean ε₂, smoothed by 0.1 eV, has a peak of 7.7 at 6.1 eV.", "Sunlight (AM1.5G) offers 3.1 mA/cm² above the band gap of 2.80 eV, of which a film 500 nm thick on a mirror, with no reflection at its front, absorbs 1.2 by direct transitions. With only the radiative loss of a perfect absorber with that gap, a film's efficiency would be 2.7%.", "Spin–orbit coupling, which is left out, narrows the band gap by 0.07 eV, and may move the onsets by as much."]}, "run_times": {"this_property": ["HSE06 single point with band energies (16 atoms, 24 k-points, bands at 3 k-points): 42 s on 32 vCPUs (Intel Xeon).", "r²SCAN+rVV10 single point with independent-particle optics, 2 runs (16 atoms, 48 k-points): 53 s (1 k-point for the optics, 66 empty bands) and 16 min (115 empty bands, k·p interpolation between the k-points) on 4 vCPUs (AMD EPYC).", "Together these used 88 vCPU-minutes."]}}